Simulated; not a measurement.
{"formula": "Mn3GeC", "space_group": "Cmcm", "property": "plasma frequency and Fermi velocity", "method": {"name": "r²SCAN", "program": "The DFT code and BoltzTraP2 26.3.1", "known_error": "In our tests on 28 metals, its plasma frequencies missed the measured ones by 13% in the median and were mostly too high, most of all in the magnets Fe and FeSn, at 1.7 and 2.6 times the measured."}, "notes": ["BoltzTraP2 interpolated the bands from 1862 irreducible k-points. The sums over the Fermi surface are at 300 K, without spin–orbit coupling, averaged over magnetic domains. The plasma frequency is Drude's, unscreened. All electrons are taken to have one mean free path λ, which isn't calculated. Correlations that make electrons heavier are left out.", "These are the figures of the magnetic order that is given, and can change much with that order.", "The remaining notes are on the crystal's structure and ground state.", "r²SCAN can give a metal moments that are too large, or that the real one lacks, and can choose the wrong order."], "caution": "The crystal's structure or ground state is in some doubt; see the notes after the results.", "structure": {"cell": {"a": 2.95, "b": 10.315, "c": 7.769}, "sites": [["Mn", "4c", 0, 0.0405, 0.25], ["Mn", "8f", 0, 0.3725, 0.0372], ["Ge", "4c", 0, 0.7494, 0.25], ["C", "4a", 0, 0, 0]], "relaxed_in": "r²SCAN", "starting_structure": "a calculated one from the Open Quantum Materials Database"}, "values": {"plasma_frequency_eV": 2.44, "rms_fermi_velocity_1e5_m_per_s": 2.72, "resistivity_times_mean_free_path_1e-16_ohm_m2": 24.4, "lowest_plasma_frequency_eV": 1.51, "highest_plasma_frequency_eV": 2.91, "resistivity_times_mean_free_path_along_best_axis_1e-16_ohm_m2": 18.5, "resistivity_times_mean_free_path_along_worst_axis_1e-16_ohm_m2": 54.5}, "ground_state": {"method": "r²SCAN", "program": "dft", "energy_above_hull_meV_per_atom": 0, "magnetic_order": "antiferromagnetic"}, "notes_on_the_results": {"notes": ["The plasma frequency is 2.91 eV along a, 2.67 along b and 1.51 along c, with a root mean square of 2.44. On their own k-mesh, these sums have 0.37 states per eV and atom at the Fermi level.", "The resistivity times λ is 18.5 × 10⁻¹⁶ Ω m² along a, 19.8 along b and 54.5 along c, with a harmonic mean of 24.4.", "The remaining notes are on the crystal's structure and ground state.", "In its magnetic order, a distortion shifts atoms by up to 0.03 Å, which is averaged out in the structure that is given."]}, "run_times": {"this_property": ["r²SCAN single point with band energies, 12 runs (20 atoms, 432 k-points, spin-polarised): from 40 s (bands at 104 k-points) to 2.7 min (bands at 373 k-points) on 16 vCPUs, summing to 18 min.", "BoltzTraP2, band interpolation and Boltzmann transport, 4 runs (20 atoms, 18 bands): from 4 s (104 irreducible k-points) to 19 s (1,862 irreducible k-points) on 4 vCPUs (AMD EPYC), summing to 33 s.", "Together these used 4.9 vCPU-hours."]}}